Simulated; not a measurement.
{"formula": "Sm2CoMnO6", "space_group": "P2_1/c", "property": "Bader charges", "method": {"name": "r²SCAN+U (U = 2.3 eV on Co and 1.7 eV on Mn), with Bader's analysis of the density", "program": "our DFT code", "known_error": "In our tests on ten compounds of lanthanides with 4f in the core, our DFT code's charge on the lanthanide was 0.03 to 0.08 e higher than VASP's, and no other element's differed by more."}, "notes": ["A Bader charge is not an oxidation state: in a salt it's usually smaller, and in an alloy it also counts how the atoms share the space.", "Our own script averages the atoms' charges, and gives any maximum of the density on a bond between two like atoms of a non-metal or metalloid to those atoms.", "The remaining notes are on the crystal's structure and ground state.", "Sm is calculated as trivalent, with its 4f electrons held in the core, so their moment and levels are left out. Its PAW file is pslibrary's, regenerated with an added f projector that was set by agreement with VASP.", "Sm's empty 4f level may really lie below the conduction band, and narrow the gap.", "In our tests on oxides, the gap in r²SCAN with a U missed measured ones by 0.5 eV on average, and was about as often too wide as too narrow.", "r²SCAN+U can choose the wrong magnetic order, or give one to a crystal that really has none."], "structure": {"cell": {"a": 5.343, "b": 5.582, "c": 9.304, "beta": 124.99}, "sites": [["Sm", "4e", 0.2339, 0.0622, 0.7495], ["Co", "2a", 0, 0, 0], ["Mn", "2d", 0.5, 0, 0.5], ["O", "4e", 0.1655, 0.1932, 0.4539], ["O", "4e", 0.2601, 0.7146, 0.4497], ["O", "4e", 0.3516, 0.0264, 0.2591]], "relaxed_in": "r²SCAN+U (U = 2.3 eV on Co and 1.7 eV on Mn)", "starting_structure": "a calculated one from the Materials Project"}, "values": {"mean_charges_e": {"Sm": 2.21, "Co": 1.41, "Mn": 1.97, "O": -1.3}, "mean_basin_volumes_Å3": {"Sm": 14.5, "Co": 8.4, "Mn": 6.6, "O": 11.6}}, "ground_state": {"method": "r²SCAN+U", "program": "our DFT code", "energy_above_hull_meV_per_atom": 0, "magnetic_order_without_4f_moments": "ferromagnetic"}, "run_times": {"this_property": ["Our DFT code, r²SCAN+U single point with Bader charges (20 atoms, 200 k-points, spin-polarised): 56 s on 16 vCPUs (AMD EPYC)."]}}